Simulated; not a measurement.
{"formula": "CsOs2O6", "space_group": "Fd-3m", "property": "sound speeds, the Debye temperature, and rough estimates of the thermal conductivity", "method": {"name": "Christoffel's equation for sound, starting from the crystal as relaxed in PBEsol", "program": "dft", "run_in": "PBEsol", "by_quantity": ["Debye temperature, longitudinal speed of sound, transverse speed of sound: PBEsol, from the elastic constants"], "in_general": "The elastic constants, from strained cells in the ground state's own method, give the speeds and the Debye temperature. Cahill's model gives the conductivity of a glass, and Slack's formula a rough one for the crystal, with no scattering calculated and the anharmonicity guessed from Poisson's ratio. In our test on 51 measured crystals, with r²SCAN's elastic constants, Slack's was typically off by a factor of 2.6, either way. The ground state's own program gives the stresses. Our own scripts fit the elastic constants to them, and apply the published formulas."}, "values": {"longitudinal_sound_speed_of_a_polycrystal_in_km/s": 5.82, "shear_sound_speed_of_a_polycrystal_in_km/s": 3.38, "Debye_mean_of_the_sound_speeds_in_km/s": 3.75, "highest_sound_speed_in_any_direction_in_km/s": 5.99, "lowest_sound_speed_in_any_direction_in_km/s": 3.09, "acoustic_impedance_of_a_polycrystal_in_MRayl": 45.3, "Debye_temperature_from_the_elastic_constants_in_K": 458, "least_lattice_thermal_conductivity_at_300_K_by_Cahill's_model_in_W/(m_K)": 1.03, "lattice_thermal_conductivity_at_300_K_by_Slack's_formula_in_W/(m_K)": null}, "structure": {"origin_choice": 2, "cell": {"a": 10.134}, "sites": [["Cs", "8a", 0.125, 0.125, 0.125], ["Os", "16d", 0.5, 0.5, 0.5], ["O", "48f", 0.4361, 0.125, 0.125]], "relaxed_in": "PBEsol", "starting_structure": "a calculated one from the Materials Project"}, "notes_on_the_results": {"notes": ["Sound, from the elastic constants by the DFT code's PBEsol: in a polycrystal 5.82 km/s lengthwise and 3.38 in shear, from a bulk modulus of 145 GPa, a shear modulus of 89.0 GPa and a density of 7.78 g/cm³. Its acoustic impedance is 45.3 MRayl.", "The three waves' speeds in km/s are 5.60, 3.59 and 3.59 along a. Over all directions they range from 3.09 to 5.99.", "Debye temperature: 458 K, from a mean speed of 3.75 km/s, which is over the single crystal's directions and weights the slowest waves most.", "Cahill's model gives 1.03 W/(m K) at 300 K for the conductivity that its lattice would have as a glass, which is roughly the least that it could have.", "In PBEsol it is a metal, whose electrons carry and scatter heat, so Slack's estimate is left out."]}, "run_times": {"this_calculation": ["PBEsol relaxation in a fixed cell for the elastic constants, 2 runs (18 atoms, 10×10×10 k-mesh, 5 steps): 59 to 69 s each on 16 vCPUs (AMD EPYC)."]}}